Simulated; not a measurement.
{"formula": "CrGeS3", "space_group": "P2_1/m", "property": "electric field gradients and quadrupole couplings", "method": {"name": "r²SCAN+rVV10", "program": "dft", "known_error": "In our tests on 74 crystals, none a known magnet or with a U, 83 quadrupole couplings lay typically 10% from the measured ones, but small ones can be far off, and in four salts with nearly degenerate d orbitals Fe's Mössbauer splittings were mostly 1.6 to 3 times too large."}, "notes": ["The gradients are for atoms at rest. Vzz is the tensor's principal value of largest size. A coupling is the size of eQVzz/h, for the isotope's tabulated quadrupole moment Q (Stone, IAEA, INDC(NDS)-0833, 2021). A site's number counts its element's sites in the structure's order.", "The gradients are those of the magnetic state, whose order, uneven filling of the orbitals or slight distortion can give a site a gradient or an asymmetry that the structure's symmetry forbids. Where it makes a site's atoms differ, the largest is given. An NQR line leaves out the hyperfine field of that order, which would split it.", "The remaining notes are on the crystal's structure and ground state.", "r²SCAN+rVV10 can choose the wrong magnetic order, or give one to a crystal that really has none."], "caution": "The crystal's structure or ground state is in some doubt; see the notes after the results.", "values": {"sites": {"Cr": {"Vzz_1e21_V_per_m2": 1.34, "asymmetry": 0.16, "isotope": "53Cr", "quadrupole_coupling_size_MHz": 4.86, "highest_NQR_line_MHz": 2.44}, "Ge": {"Vzz_1e21_V_per_m2": -2.83, "asymmetry": 0.5, "isotope": "73Ge", "quadrupole_coupling_size_MHz": 13.4, "highest_NQR_line_MHz": 2.19}, "S1": {"Vzz_1e21_V_per_m2": 10.4, "asymmetry": 0.41, "Vzz_axis": "towards a neighbouring Ge", "isotope": "33S", "quadrupole_coupling_size_MHz": 17.4, "highest_NQR_line_MHz": 8.95}, "S2": {"Vzz_1e21_V_per_m2": -8.66, "asymmetry": 0.46, "Vzz_axis": "at 77° to its shortest bond (to Ge)", "isotope": "33S", "quadrupole_coupling_size_MHz": 14.5, "highest_NQR_line_MHz": 7.52}, "S3": {"Vzz_1e21_V_per_m2": 3.93, "asymmetry": 0.31, "Vzz_axis": "at 20° to its shortest bond (to Cr)", "isotope": "33S", "quadrupole_coupling_size_MHz": 6.59, "highest_NQR_line_MHz": 3.35}}}, "structure": {"cell": {"a": 6.154, "b": 3.502, "c": 8.703, "beta": 91.22}, "sites": [["Cr", "2e", 0.0748, 0.25, 0.1621], ["Ge", "2e", 0.4291, 0.25, 0.7968], ["S", "2e", 0.081, 0.25, 0.6901], ["S", "2e", 0.3929, 0.25, 0.3286], ["S", "2e", 0.7599, 0.25, 0.99]], "relaxed_in": "r²SCAN+rVV10", "starting_structure": "a calculated one from the Alexandria database"}, "ground_state": {"method": "r²SCAN+rVV10", "program": "dft", "energy_above_hull_meV_per_atom": 46, "magnetic_order": "antiferromagnetic"}, "notes_on_the_results": {"notes": ["By Löwdin's projections, S1's p orbital along the axis of Vzz holds 1.32 electrons, and the two across it 1.61 each on average; S2's p orbital along the axis of Vzz holds 1.66 electrons, and the two across it 1.40 each on average; S3's p orbital along the axis of Vzz holds 1.49 electrons, and the two across it 1.57 each on average. These counts move charge from anions to cations, so they compare only between sites with like neighbours, and to about 0.03 electron. In our tests such counts followed large changes of a gradient, but not always those of about 10%.", "The remaining notes are on the crystal's structure and ground state.", "Another structure of this formula, one built by analogy with a form of CrGeTe₃, in space group R-3, lies 17 meV per atom below the crystal.", "Against the structure on which the magnetic orders were first compared, the lowest one's relaxation strains the crystal by up to 1.3% and shifts atoms by up to 0.08 Å.", "Calculated moments can open a gap as narrow as this crystal's in one that is really a metal, as r²SCAN's do in TaSe₂, though a real gap may also be wider."]}, "run_times": {"this_property": ["r²SCAN+rVV10 single point with electric field gradients (20 atoms, 108 k-points, spin-polarised): 33 s on 16 vCPUs (AMD EPYC).", "r²SCAN+rVV10 single point (20 atoms, 108 k-points, spin-polarised): 44 s on 16 vCPUs (AMD EPYC).", "Together these used 21 vCPU-minutes."]}}